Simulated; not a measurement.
{"formula": "AgGe3Te4", "space_group": "Pm", "property": "relaxed structure and formation energy", "method": {"name": "r²SCAN+rVV10", "program": "dft", "known_error": "On compounds with a large volume per atom in our tests, it missed measured formation enthalpies by 0.06 eV per atom and volumes by 1.7% on average. Its competing phases and elements may have used any of our builds. Put on one zero, their energies agreed within 0.13 meV per atom in nine of ten, but about one magnetic run in fifty ended in another state."}, "notes": ["A learned potential took the relaxation's first steps, and DFT finished it. No distortion of lower symmetry was looked for, except any that an order of spins or orbitals brings, so the crystal may be unstable against one.", "The values with spin–orbit coupling rest on a further run, with no atom moved. All the others leave it out.", "The hull is built from a list of measured and predicted phases of these elements, in the same method. Most of those were relaxed by a learned potential and then loosely by DFT, which in a few left the potential's cell as it was.", "In our tests the cohesive energies of 22 transition metals missed by 0.4 eV per atom on average, and a compound carries its elements' errors in proportion.", "The states at the Fermi level are averaged over about 0.1 eV.", "A label such as Ge1 counts that element's sites, in the structure's order.", "The formation energy is relative to fcc Ag, diamond Ge and trigonal Te.", "Our list of phases has no other structure of this formula, so none was compared."], "values": {"formation_energy_eV_per_atom": -0.041, "energy_above_hull_meV_per_atom": 27, "cohesive_energy_eV_per_atom": 3.21, "band_gap_eV": 0.0, "states_at_fermi_level_per_eV_per_atom": 0.34, "unenhanced_sommerfeld_coefficient_mJ_per_K2_per_mol_of_atoms": 0.81, "density_g_per_cm3": 6.75, "volume_Å3_per_atom": 25.72, "magnetic_order": "none", "formation_energy_with_spin_orbit_eV_per_atom": -0.036, "band_gap_with_spin_orbit_eV": 0.0, "states_at_fermi_level_with_spin_orbit_per_eV_per_atom": 0.35, "dimensions_of_bonding": 3, "is_polar": true, "nearest_neighbours_Å": {"Ge–Te": 2.78, "Ag–Te": 2.91}, "neighbours": {"Ag": "6 Te at 2.91 to 3.05 Å [AgTe₆ octahedron, angles 86 to 92°]", "Ge1, Ge2 and Ge3": "6 Te at 2.78 to 3.18 Å", "Te1 and Te2": "5 Ge at 2.80 to 3.12 Å and 1 Ag at 2.91 to 3.05 Å", "Te3 and Te4": "4 Ge at 2.78 to 3.18 Å and 2 Ag at 2.92 to 2.98 Å"}, "lowest_mixture_of_other_formulas": [{"formula": "GeTe", "space_group": "R-3m", "share_of_atoms": 0.719, "formation_energy_eV_per_atom": -0.069, "structure_is_from": "Alexandria"}, {"formula": "Ag8GeTe6", "space_group": "Pna2_1", "share_of_atoms": 0.234, "formation_energy_eV_per_atom": -0.076, "structure_is_by_analogy": true}, {"formula": "Te", "share_of_atoms": 0.047}], "energy_above_that_mixture_meV_per_atom": 27}, "structure": {"cell": {"a": 7.179, "b": 4.126, "c": 7.361, "beta": 109.29}, "sites": [["Ag", "1a", 0, 0, 0], ["Ge", "1a", 0.4995, 0, 0.5043], ["Ge", "1b", 0.4918, 0.5, 0.9737], ["Ge", "1b", 0.9924, 0.5, 0.4795], ["Te", "1a", 0.2541, 0, 0.7629], ["Te", "1a", 0.7525, 0, 0.2663], ["Te", "1b", 0.2475, 0.5, 0.264], ["Te", "1b", 0.7465, 0.5, 0.7606]], "relaxed_in": "r²SCAN+rVV10", "before_relaxation": {"source": "a calculated one from the Alexandria database", "space_group": "Pm", "cell": {"a": 7.273, "b": 4.178, "c": 7.429, "beta": 109.58}, "sites": [["Ag", "1a", 0, 0, 0], ["Ge", "1a", 0.4994, 0, 0.5041], ["Ge", "1b", 0.4939, 0.5, 0.9778], ["Ge", "1b", 0.996, 0.5, 0.4836], ["Te", "1a", 0.2526, 0, 0.7626], ["Te", "1a", 0.7521, 0, 0.2662], ["Te", "1b", 0.247, 0.5, 0.2645], ["Te", "1b", 0.7448, 0.5, 0.7608]]}}, "notes_on_the_results": {"notes": ["Through its 6 Te, Ag shares edges with 2 Ag and 10 Ge, and corners with 6 Ge. Through its 6 Te, Ge1 shares edges with 2 Ag and 10 Ge, and corners with 6 Ag. Through their 6 Te, Ge2 and Ge3 each share edges with 4 Ag and 8 Ge, and corners with 6 Ge (Ge–Te–Ge 171 to 174°).", "No lower state came from starting with parallel spins."]}, "run_times": {"relaxation_and_ground_state": ["The learned potential PET-MAD, first guess at the structure, which DFT may not use (8 atoms): 8 s on 4 vCPUs (AMD EPYC).", "r²SCAN+rVV10 single point, 4 runs (8 atoms): from 13 s (48 k-points, spin-polarised) to 20 s (144 k-points, spin-polarised, light settings) on 4 vCPUs, summing to 66 s.", "r²SCAN+rVV10 relaxation, 2 runs (8 atoms): 62 s (180 k-points, 8 steps) and 3.0 min (420 k-points, 7 steps) on 4 vCPUs (Intel Xeon Platinum 8488C).", "r²SCAN+rVV10 single point with band energies (8 atoms, 240 k-points, bands at 324 k-points): 43 s on 4 vCPUs (AMD EPYC).", "r²SCAN+rVV10 single point with density of states (8 atoms, 96 k-points, 768-point k-mesh for the density of states): 33 s on 4 vCPUs (Intel Xeon 6975P-C).", "r²SCAN+rVV10+SOC single point with density of states (8 atoms, 96 k-points, 768-point k-mesh for the density of states): 64 s on 16 vCPUs (AMD EPYC).", "Together these used 43 vCPU-minutes."]}}